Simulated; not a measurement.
{"formula": "TiNI", "space_group": "Pmmn", "property": "lattice thermal conductivity", "of": {"temperature_K": 600}, "method": {"name": "the phonons' Boltzmann equation with three-phonon, four-phonon and isotope scattering but none by electrons, and wave-like tunnelling between branches, on forces from r²SCAN+rVV10", "program": "The DFT code, phono3py 4.13 and FourPhonon 1.3, with our own scripts for the force constants", "known_error": "In our test of r²SCAN+rVV10 near 300 K on 14 crystals of layers or chains, and none of molecules, it was typically a factor of 1.4 from the measured value, and mostly too high. None of those was a metal or a magnet, or held hydrogen."}, "notes": ["The conductivity is a mean over directions, for the perfect lattice as it is at 0 K, whether or not that survives to this temperature.", "The force constants were fitted to the forces in 156 randomly displaced supercells, without the long-range forces of Born charges, which need a gap.", "Across weak bonds the value is the least sure: in three layered crystals, other random supercells moved it by 11 to 24%, and the ratio of the best direction to the worst by up to 37%.", "The strongest bonds set the cubic forces' share, which says little of a loosely held atom.", "The carriers' medians are weighted by the heat that each mode carries, and that of the free path needn't be the product of the other two. These medians follow whichever modes still carry the heat, so more scattering can raise them.", "The carriers' speed along a direction is only its part that way, and the figures that name no direction are of the mean.", "Branches are counted from the lowest at each wavevector.", "The phonons' mesh has 2,023 wavevectors, and a listed mode's share of the heat is that of all its equivalent wavevectors together. The modes nearest Γ also stand for the longer waves that the mesh misses, so their shares, and those of the lowest frequencies, depend on the mesh. The four-phonon rates are sampled at random, so the lifetime and share of a mode that is scattered mostly that way can be far off.", "Tunnelling between branches is in the conductivity, and is left out of the shares of the heat and of the medians.", "The heat capacity and the diffusivity too are the vibrations' alone.", "The supercells' electrons are smeared by 0.2 eV, which weakens any anomaly that comes from the Fermi surface.", "Wavevectors q are in the reciprocal axes of the conventional cell.", "The values leave out spin–orbit coupling."], "caution": "Some of these results are doubtful; see the notes after them.", "structure": {"origin_choice": 2, "cell": {"a": 3.521, "b": 3.928, "c": 9.026}, "sites": [["Ti", "2a", 0.25, 0.25, 0.0777], ["N", "2b", 0.25, 0.75, 0.0342], ["I", "2b", 0.25, 0.75, 0.6796]], "relaxed_in": "r²SCAN+rVV10", "starting_structure": "a measured one from the Crystallography Open Database"}, "values": {"conductivity_W_per_m_K": 4.6, "conductivity_by_axis_W_per_m_K": {"a": 6.3, "b": 6.6, "c": 0.74}, "isotopically_pure_conductivity_W_per_m_K": 4.6, "conductivity_in_100_nm_grains_W_per_m_K": 3.6, "conductivity_by_axis_within_one_100_nm_grain_W_per_m_K": {"a": 4.8, "b": 5.5, "c": 0.38}, "frequency_below_which_heat_is_carried_in_100_nm_grains_cm-1": {"50%": 89, "90%": 518}, "percent_of_heat_by_the_lowest_three_branches_in_100_nm_grains": 43, "lattice_thermal_diffusivity_mm2_per_s": 2.4, "isochoric_heat_capacity_MJ_per_m3_K": 1.88, "heat_carriers": {"median_free_path_nm": 10, "median_speed_km_per_s": 2.8, "median_lifetime_ps": 4.5, "percent_of_heat_capacity_that_carries_half_the_heat": 4.2}, "heat_carriers_along_the_best_direction": {"median_speed_km_per_s": 2.3, "median_lifetime_ps": 4.0, "percent_of_heat_capacity_that_carries_half_the_heat": 3.5}, "heat_carriers_along_the_worst_direction": {"median_speed_km_per_s": 1.6, "median_lifetime_ps": 44, "percent_of_heat_capacity_that_carries_half_the_heat": 0.04}, "frequency_below_which_heat_is_carried_cm-1": {"50%": 63, "90%": 476}, "percent_of_heat_by_frequency_cm-1": {"0 to 100": 64, "100 to 200": 14, "200 to 300": 3, "300 to 400": 4, "400 to 500": 7, "500 to 600": 4, "over 600": 5}, "percent_of_heat_by_branch": {"1": 15, "2": 19, "3": 20, "4": 7, "5": 4, "6": 4, "7 to 18": 31}, "modes_that_carry_the_most_heat": [{"branch": 3, "at": "q = (1/17, 0, 1/7)", "equivalent_wavevectors": 4, "frequency_cm-1": 34, "speed_km_per_s": 5.3, "lifetime_ps": 39, "percent_of_heat": 2.9}, {"branch": 3, "at": "q = (1/17, 0, 0)", "equivalent_wavevectors": 2, "frequency_cm-1": 32, "speed_km_per_s": 5.7, "lifetime_ps": 48, "percent_of_heat": 2.5}, {"branch": 2, "at": "q = (1/17, 0, 0)", "equivalent_wavevectors": 2, "frequency_cm-1": 20, "speed_km_per_s": 3.0, "lifetime_ps": 130, "percent_of_heat": 1.8}, {"branch": 2, "at": "q = (0, 1/17, 0)", "equivalent_wavevectors": 2, "frequency_cm-1": 19, "speed_km_per_s": 3.5, "lifetime_ps": 98, "percent_of_heat": 1.7}, {"branch": 2, "at": "q = (1/17, 0, 1/7)", "equivalent_wavevectors": 4, "frequency_cm-1": 22, "speed_km_per_s": 2.8, "lifetime_ps": 70, "percent_of_heat": 1.4}, {"branch": 3, "at": "q = (1/17, 1/17, 1/7)", "equivalent_wavevectors": 8, "frequency_cm-1": 41, "speed_km_per_s": 3.9, "lifetime_ps": 20, "percent_of_heat": 1.4}, {"branch": 2, "at": "q = (0, 1/17, 1/7)", "equivalent_wavevectors": 4, "frequency_cm-1": 22, "speed_km_per_s": 3.2, "lifetime_ps": 51, "percent_of_heat": 1.3}, {"branch": 3, "at": "q = (0, 1/17, 1/7)", "equivalent_wavevectors": 4, "frequency_cm-1": 30, "speed_km_per_s": 4.4, "lifetime_ps": 26, "percent_of_heat": 1.2}], "heat_capacity_weighted_anharmonic_linewidth_percent_of_frequency": 4.6, "cubic_forces_at_classical_thermal_displacements_percent_of_harmonic": 21, "four_phonon_percent_of_heat_carrying_phonons_scattering": 16, "tunnelling_percent_of_conductivity": 4}, "ground_state": {"method": "r²SCAN+rVV10", "program": "dft", "energy_above_hull_meV_per_atom": 0, "magnetic_order": "none"}, "notes_on_the_results": {"notes": ["In r²SCAN+rVV10 the crystal has no gap, or one of under 0.1 eV. Heat that electrons carry, which is most of a good metal's, is left out, and so is their scattering of phonons. In our test, InAs, InSb and black phosphorus, whose calculated gaps are under 0.1 eV, came within 13% of their measured conductivities. Cu, TiC and θ-TaN came within 15% of the lattice's part in published calculations that have that scattering, but W was 4 times as high. Al was about 2 to 3.5 times as high as published even without it. TiN, HfN, TaC and NbC, which were checked for their high values, were 4 to 9 times as high as published lattice parts.", "The conductivity would be 34% higher without four-phonon scattering, and 7% lower in the relaxation-time approximation. The rise without four-phonon scattering is more than those collisions' share suggests, partly since it rests on modes with little other scattering, which are sampled coarsely.", "Our own correction for the longest sound waves, which phono3py's mesh samples poorly, gives 8% of the conductivity.", "The grains' walls are taken to scatter every phonon. The conductivity in grains includes 0.17 W/(m K) of tunnelling, which was calculated again with the walls' scattering added to the modes' widths. The values by axis within one grain include tunnelling.", "Tunnelling isn't calculated again for the mean values without four-phonon scattering and with one isotope of each element, but is held at 0.17 W/(m K).", "By the fitted force constants, the lowest optical mode at Γ is 52 cm⁻¹, moving the atoms mostly along b, with 100% of its kinetic energy on I; and the lowest mode of the waves that double the cell, at q = (1/2, 0, 0), is 23 cm⁻¹, moving the atoms mostly along b, with 100% of its kinetic energy on I. Under 40 cm⁻¹ the fit can be off by tens of cm⁻¹, and can hide a weak instability. A mode can be low because its atoms are heavy, so these shares needn't show which atom is held most loosely.", "At 600 K its phonons are strongly damped. Heat then also shifts their frequencies, which is left out, and can change the value by a third or more.", "A separate calculation of its harmonic spectrum, by frozen waves, found no imaginary mode at its own wavevectors.", "The remaining notes are on the crystal's structure and ground state.", "In r²SCAN+rVV10, a gap as narrow as this crystal's is often half the real one, or less."]}, "run_times": {"this_property": ["Drawing of randomly displaced supercells: 1 s on 4 vCPUs (AMD EPYC).", "r²SCAN+rVV10 single point, 160 runs: from 7 s (18 atoms, 45 k-points) to 37 s (30 atoms, 72 k-points) on 16 vCPUs (AMD EPYC), summing to 47 min.", "phono3py and FourPhonon, phonon Boltzmann transport with three-phonon scattering and randomly sampled four-phonon processes, after a fit of force constants to given forces (6 atoms, 2,023 three-phonon q-points): 4.4 min on 16 vCPUs (AMD EPYC).", "Together these used 14 vCPU-hours."]}}